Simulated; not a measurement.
{"host": "amorphous W₂C", "what": "The cells of an amorphous conductor, as hosts for diffusing guests.", "lab_check": "Only four hosts' densities were compared with measured ones, and with no pass mark. The main method's was 3% under that of Ta–Si–N (from Pokela et al.'s atomic density, 1991), 7% over that of Ni–P (Ogi et al., 2002), 0.2% under that of CuZr (as quoted in arXiv:2508.11989), and 3% under that of Pd₄Si (as quoted by Rodríguez et al., 2022).", "method": "Plane-wave PAW r²SCAN, with a Gaussian smearing of 0.1 eV. The lattices and values are on a shifted 2×2×2 mesh, and the atoms were last relaxed at the one k-point (¼, ¼, ¼). PBEsol's and RPBE's densities only scale those cells to the same pressure. The states at the Fermi level are a mean over 0.5 eV, of both spins. Neighbours lie within 0.45 Å of the sum of the two covalent radii.", "cells": "3 periodic cells with no surface, chosen from four or five for a low energy and no strong Bragg peak, though so small a cell can be partly ordered or demixed. Learned potentials quenched them from the melt (NEP89, under 1 GPa, at about 200 and 800 K/ps). The learned PET-MAD-S 1.6 annealed each briefly and kept whichever of 510 or more local disturbances, swaps of unlike atoms among them, lowered it, and r²SCAN relaxed it to about zero stress. Such a glass can still settle further, and a deposited film can be more porous, less pure or crystalline.", "atoms_in_a_cell": {"C": 36, "W": 72}, "in_r²SCAN_without_spin": {"density_g_cm3": 16.52, "one_cell's_rough_bulk_modulus_GPa": 310, "states_at_the_Fermi_level_per_eV_and_atom": 0.44, "mean_Bader_charges_e": {"C": -1.6, "W": 0.8}}, "density_g_cm3": {"r²SCAN": 16.52, "PBEsol": 16.73, "RPBE": 16.11}, "neighbours_in_r²SCAN": {"W around C": {"count": 6.04, "mean_Å": 2.19}, "C around W": {"count": 3.02, "mean_Å": 2.19}, "W around W": {"count": 11.52, "mean_Å": 3.0}}, "cells_in_r²SCAN_Å": [{"lattice": [[11.051, -0.208, 0.04], [-0.209, 11.175, -0.001], [0.038, 0.0, 11.187]], "atoms": "C 6.16 2.33 2.33; C 5.89 1.53 4.90; C 1.16 1.13 0.35; C 3.33 7.72 1.28; C 2.23 1.03 8.93; C 2.24 4.85 10.70; C 0.05 3.01 2.96; C 6.71 9.10 4.89; C 0.82 7.86 5.12; C 3.40 6.96 5.88; C 0.91 8.45 10.53; C 4.86 4.90 2.10; C 6.28 3.13 7.89; C 8.84 3.57 5.98; C 1.60 10.01 1.99; C 4.23 2.89 10.13; C 9.76 0.35 5.66; C 9.91 10.22 3.02; C 4.03 9.84 6.27; C 0.45 9.25 7.54; C 0.96 5.23 4.93; C 6.38 0.90 10.02; C 3.49 9.85 10.23; C 9.72 3.83 0.40; C 4.54 4.08 5.72; C 9.47 1.63 8.40; C 8.45 5.45 3.78; C 10.63 5.36 8.93; C 5.59 7.39 7.51; C 8.25 8.15 9.91; C 4.73 10.59 1.85; C 6.67 10.10 7.78; C 5.65 7.24 0.48; C 2.04 1.20 5.82; C 9.34 10.75 10.58; C 10.64 6.46 1.81; W 6.39 9.77 2.87; W 10.60 3.26 9.38; W 8.33 3.42 7.96; W 3.43 0.33 7.25; W 2.19 2.65 10.43; W 8.63 9.97 4.70; W 7.27 10.14 9.94; W 0.11 0.92 9.44; W 4.58 3.01 1.09; W 10.77 4.83 6.73; W 2.27 8.74 6.46; W 5.38 5.98 5.66; W 5.07 6.98 2.49; W 2.65 4.92 6.16; W 4.20 5.04 10.06; W 0.15 10.30 0.39; W 3.43 9.24 2.77; W 10.22 2.10 6.53; W 8.54 10.98 7.40; W 1.18 7.91 1.44; W 8.26 5.57 5.86; W 6.32 1.06 8.02; W 4.22 0.77 9.82; W 6.63 4.51 3.23; W 2.95 5.62 1.27; W 0.37 10.93 6.37; W 10.53 0.88 3.79; W 1.25 3.06 4.76; W 10.00 7.36 10.98; W 10.46 6.40 4.15; W 0.66 7.40 8.57; W 5.80 10.86 5.78; W 10.59 2.06 1.07; W 6.26 0.71 0.82; W 4.97 9.19 0.32; W 4.69 1.02 3.14; W 3.91 2.13 5.42; W 10.15 7.96 6.33; W 4.71 8.45 4.91; W 3.03 0.21 0.97; W 9.87 9.32 9.00; W 1.58 2.49 7.48; W 7.50 1.46 3.58; W 6.25 5.31 0.56; W 7.53 8.04 0.79; W 3.65 4.26 3.66; W 0.28 5.31 0.10; W 7.91 2.95 1.23; W 6.24 7.39 9.62; W 3.70 6.73 8.00; W 8.52 4.85 10.25; W 0.85 4.97 2.71; W 0.55 9.42 3.80; W 7.29 8.27 6.76; W 1.72 10.06 9.07; W 8.66 11.00 1.49; W 4.75 9.39 8.35; W 6.50 3.31 5.77; W 9.47 8.34 2.40; W 8.78 5.54 1.73; W 8.96 6.58 8.36; W 2.04 2.37 2.17; W 6.31 3.08 10.03; W 6.35 5.34 8.08; W 2.39 6.81 4.09; W 2.96 7.78 10.33; W 2.16 0.41 3.90; W 7.38 7.32 3.93; W 8.52 1.45 10.23; W 9.31 3.51 4.00; W 1.72 5.02 8.72; W 4.24 3.42 7.93"}, {"lattice": [[11.373, 0.057, -0.1], [0.056, 11.128, -0.294], [-0.102, -0.289, 10.823]], "atoms": "C 8.28 2.00 5.57; C 9.16 4.45 5.75; C 9.35 9.79 5.85; C 2.06 5.77 6.71; C 1.40 2.87 2.10; C 5.24 7.52 8.28; C 5.67 6.40 2.13; C 3.33 1.49 8.24; C 0.63 4.25 4.42; C 11.17 8.85 7.43; C 8.18 2.82 8.96; C 4.77 10.03 1.92; C 6.58 3.25 1.61; C 4.19 1.77 4.43; C 9.86 10.67 -0.12; C 7.37 10.61 8.08; C 4.55 4.41 7.64; C 4.70 10.78 10.05; C 11.04 3.54 7.80; C 9.09 6.63 0.90; C 11.02 0.37 8.33; C 6.84 7.93 5.68; C 0.59 7.99 3.74; C 6.02 2.21 7.07; C 3.40 7.55 0.84; C 8.21 6.49 8.11; C 3.70 7.06 4.50; C 2.45 10.80 3.48; C 11.04 0.85 4.82; C 0.46 4.89 -0.00; C 4.84 10.10 6.85; C 1.57 11.06 -0.08; C 8.44 6.61 3.68; C 7.01 8.07 -0.22; C 6.95 4.48 4.00; C 9.26 1.33 2.84; W 2.90 0.77 10.24; W 3.51 3.39 9.18; W 9.09 8.73 -0.20; W 3.71 5.58 2.73; W 8.54 6.45 5.97; W 7.39 7.79 1.86; W 6.44 10.14 3.15; W 2.62 3.26 3.88; W 6.24 9.97 0.35; W 10.16 7.28 8.31; W 4.05 2.41 6.42; W 9.00 10.26 1.99; W 10.79 8.09 5.34; W 10.11 5.25 3.80; W 1.07 9.97 8.83; W 6.90 3.84 5.92; W 8.06 3.19 0.17; W 1.01 4.90 2.20; W 11.16 2.49 3.38; W 7.71 5.83 10.13; W 7.23 8.38 8.60; W 10.09 1.44 0.99; W 2.67 5.58 0.11; W 3.33 3.14 1.20; W 1.62 6.21 4.58; W 5.42 3.34 3.35; W 9.04 0.23 4.76; W 6.23 5.90 7.47; W 9.04 4.42 7.92; W 0.07 10.53 6.22; W 0.28 10.15 3.33; W 1.66 3.69 6.36; W 2.39 8.88 4.64; W 6.22 6.44 4.32; W 9.51 10.15 7.98; W 6.80 9.99 6.16; W 1.70 1.03 5.18; W 4.67 8.05 6.19; W 10.00 4.58 1.09; W 4.92 7.09 10.42; W 7.87 1.42 7.45; W 7.21 1.26 2.21; W 5.45 4.73 0.57; W 1.90 7.62 9.90; W 0.25 9.70 0.65; W 6.30 1.29 4.98; W 8.34 8.64 4.30; W 0.91 2.95 -0.02; W 7.60 5.16 2.21; W 5.60 1.89 0.12; W 1.00 5.02 8.77; W 4.15 9.20 8.79; W 11.11 5.45 6.31; W 6.29 3.56 8.79; W 1.20 1.77 8.18; W 7.86 0.02 10.32; W 4.27 0.88 2.56; W 1.65 7.73 1.99; W 11.13 6.86 -0.05; W 4.27 10.71 4.79; W 10.33 2.53 6.08; W 10.20 7.63 2.44; W 1.61 7.82 7.14; W 10.05 2.01 9.13; W 2.83 10.77 7.01; W 4.44 8.14 2.74; W 4.02 5.15 5.66; W 3.52 6.20 8.20; W 1.64 0.83 2.06; W 8.56 3.08 3.85; W 3.32 9.77 0.50; W 5.32 0.67 8.43"}, {"lattice": [[10.994, 0.317, 0.04], [0.312, 11.21, 0.109], [0.041, 0.11, 11.147]], "atoms": "C 5.09 4.97 3.84; C 7.69 7.41 10.10; C 3.65 2.91 5.93; C 1.74 2.67 0.15; C 6.38 3.96 8.78; C 9.96 7.81 5.09; C 5.18 7.56 7.24; C 1.58 1.85 4.18; C 9.54 5.72 2.69; C 1.90 4.97 4.65; C 7.49 9.46 7.05; C 1.58 9.40 1.24; C 1.42 11.25 7.57; C 10.30 4.62 9.67; C 4.59 6.32 9.77; C 1.12 5.98 10.92; C 5.58 2.54 1.04; C 7.21 3.08 3.83; C 8.66 10.72 0.56; C 10.26 8.06 8.16; C 5.72 8.54 4.46; C 1.15 4.09 7.25; C 6.31 6.14 1.28; C 7.97 7.66 2.91; C 4.91 11.33 1.90; C 9.50 3.22 0.77; C 1.72 9.04 5.50; C 5.32 8.78 0.33; C 2.89 8.68 8.50; C 9.55 2.11 8.72; C 3.62 7.74 2.48; C 9.23 0.85 5.10; C 4.56 0.91 8.96; C 6.02 1.53 6.63; C 8.05 10.30 4.23; C 7.58 6.03 5.20; W 5.11 5.59 7.87; W 6.48 10.94 8.55; W 3.62 2.02 1.03; W 3.65 9.58 1.67; W 7.91 8.26 4.88; W 7.98 1.09 3.44; W 5.45 1.96 3.13; W 8.55 0.62 9.80; W 0.97 2.60 2.14; W 0.54 3.34 5.18; W 10.28 9.87 5.14; W 10.81 1.09 3.74; W 1.90 2.07 7.31; W 1.24 0.27 0.90; W 9.24 6.32 9.02; W 3.34 6.09 3.54; W 8.74 2.90 5.36; W 9.55 1.14 1.26; W 7.36 9.43 10.70; W 3.55 8.82 4.37; W 2.48 6.72 9.48; W 8.34 6.99 0.90; W 4.33 0.90 5.61; W 1.12 9.53 3.26; W 2.27 9.40 10.35; W 0.52 6.16 7.50; W 10.05 0.89 6.97; W 5.61 6.53 5.28; W 4.64 2.78 7.81; W 1.04 7.11 5.03; W 1.92 11.10 5.60; W 8.38 3.74 9.97; W 7.29 5.45 3.11; W 9.50 3.67 2.96; W 6.59 0.53 1.05; W 7.54 2.40 7.73; W 5.99 8.01 2.40; W 1.67 7.29 1.36; W 5.44 9.40 6.41; W 4.84 8.45 9.39; W 7.61 5.06 7.13; W 3.19 3.29 3.85; W 0.86 9.01 7.49; W 2.36 4.67 1.00; W 5.90 2.12 10.11; W 9.19 9.86 8.22; W 3.16 7.59 6.77; W 10.19 7.76 2.92; W 2.87 4.83 6.40; W 5.05 4.43 1.76; W 8.30 9.65 2.31; W 5.91 10.54 3.69; W 9.57 5.74 5.03; W 10.98 7.90 10.17; W 3.53 10.75 8.12; W 7.73 11.26 6.08; W 10.14 3.82 7.66; W 0.70 5.13 3.03; W 2.81 1.78 9.68; W 0.66 11.15 9.45; W 1.46 4.21 9.38; W 4.83 10.89 10.80; W 10.35 5.24 0.54; W 10.54 9.68 0.67; W 5.73 3.59 5.39; W 10.87 2.62 10.43; W 7.47 3.15 1.33; W 2.87 0.49 3.18; W 7.07 7.81 8.16; W 4.07 4.34 10.16; W 6.60 5.60 10.35; W 4.30 6.85 0.62"}], "run_times": ["r²SCAN relaxations of a host's cell, and its pressures in PBEsol and RPBE, in the DFT code, 2 runs (108 atoms): 35 to 41 s each on one H200.", "r²SCAN relaxations of a host's cell, and its pressures in PBEsol and RPBE, in the DFT code, 2 runs (108 atoms): 43 s each on one H100.", "a search for open vacancies on the learned potential PET-MAD-S 1.6, 3 runs (108 atoms): 1,630 to 1,735 s each on 8 vCPUs (AMD EPYC).", "a search for paths on the learned potential PET-MAD-S 1.6, 3 runs (107 atoms): 1,551 to 2,945 s each on 4 vCPUs (AMD EPYC, Intel Xeon).", "r²SCAN relaxations and elastic bands in the DFT code, for a hop into a vacancy, 12 runs (107 atoms): 27 to 54 s each on one H200.", "searches for lower electronic states, and single points in r²SCAN, PBEsol and RPBE, in the DFT code, 3 runs (108 atoms): 27 to 38 s each on one H200.", "r²SCAN relaxations at two volumes in the DFT code (108 atoms): 11 s on one H200."]}